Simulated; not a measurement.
{"formula": "CdSiAsP", "space_group": "Cc", "property": "point defect", "of": {"defect": "Cd vacancy"}, "method": {"name": "DD-RSH-CAM supercell at one k-point, with the atoms held where r²SCAN left them after a search in PBEsol, and corrected for its size", "program": "VASP 6.6.1, with our DFT code for the band gap and the permittivities, and pydefect 0.10.1 for the correction"}, "notes": ["Charges from +4 to −2 were calculated, in a supercell of 48 atoms whose images lie 10.6 Å apart. There, at one mean-value k-point, away from Γ, VASP relaxed 46 defect structures with PBEsol, and then, with r²SCAN, the best at each charge that the defect held. A relaxation stops, often at its first step in the second functional, once it is predicted to gain under 4 meV more in the first or 8 meV in the second, and that gain is counted. One that runs out of steps may have up to 50 meV left. The size correction (after Kumagai and Oba) uses a static permittivity of 12.5 to 13.2 by axis.", "The remaining notes are on the crystal's structure and ground state.", "The gap in r²SCAN is typically 20 to 30% too narrow, by our tests."], "caution": "Some of these results are doubtful; see the notes after them.", "values": {"host_band_gap_eV": 1.84, "stable_charges": [3, 2, -1, -2], "further_charges_may_be_stable": true, "transition_levels": [{"charges": "+3/+2", "above_valence_band_eV": 0.07, "below_conduction_band_eV": 1.77}, {"charges": "+2/-1", "above_valence_band_eV": 0.15, "below_conduction_band_eV": 1.69}, {"charges": "-1/-2", "above_valence_band_eV": 0.46, "below_conduction_band_eV": 1.38}]}, "structure": {"cell": {"a": 8.217, "b": 8.213, "c": 6.694, "beta": 127.05}, "sites": [["Cd", "4a", 0, 0.1332, 0], ["Si", "4a", 0.0128, 0.38, 0.5], ["As", "4a", 0.1545, 0.1443, 0.7493], ["P", "4a", 0.1121, 0.3991, 0.251]], "relaxed_in": "r²SCAN", "starting_structure": "a calculated one from the Open Quantum Materials Database"}, "ground_state": {"method": "r²SCAN", "program": "our DFT code", "energy_above_hull_meV_per_atom": 3, "magnetic_order": "none"}, "notes_on_the_results": {"notes": ["VASP then ran DD-RSH-CAM on seven of the defect's structures and on the perfect cell, with the atoms held. Those are the states that were stable in r²SCAN or might become so, and the hybrid hasn't tested any other charge. The valence-band top is the perfect cell's highest level, moved by r²SCAN's step from its k-point to the true top, and the gap of 1.8 eV is DD-RSH-CAM's by our DFT code. DD-RSH-CAM's share of exact exchange falls from 100% at short range to 10% at long range, which is the inverse of the crystal's electronic permittivity, and is half way between at 0.4 Å.", "As the Fermi level rises through the gap, the defect's charge goes from +3 to +2, then −1, then −2. (+3/+2) lies 0.07 eV above the valence-band top and 1.77 eV below the conduction-band bottom. (+2/−1) lies 0.15 eV above the valence-band top and 1.69 eV below the conduction-band bottom. It takes more than one electron at once (negative U), and there the charge +1 lies 0.11 eV higher and 0 lies 0.05 eV higher. (−1/−2) lies 0.46 eV above the valence-band top and 1.38 eV below the conduction-band bottom.", "Counting from the valence-band top, the study from r²SCAN's energies, in HSE06's gap of 1.8 eV, has (+2/0) at 0.15 eV; (0/−1) at 0.18 eV; (−1/−2) at 0.21 eV. That puts (+2/0) 1.67 eV, (0/−1) 1.64 eV and (−1/−2) 1.61 eV below HSE06's conduction-band bottom.", "At a charge of −2, its 2 nearest P (at first 2.57 Å away) move about 0.15 Å inwards, and its 2 nearest As (at first 2.65 Å away) move about 0.25 Å inwards. At a charge of −1, with one unpaired electron and 49% of the atoms' spin on one P, its 2 nearest P (at first 2.57 Å away) move about 0.1 Å inwards, and its 2 nearest As (at first 2.65 Å away) move about 0.25 Å inwards. At a charge of +2, one As atom nearby moves 2.5 Å, into the empty site, and then has 2 P at 2.39 to 2.50 Å and 1 As at 2.56 Å. At a charge of +3, with one unpaired electron and 44% of the atoms' spin on one Si, one As atom nearby moves 2.5 Å, into the empty site, and then has 2 P at 2.38 to 2.51 Å and 1 As at 2.55 Å.", "At a charge of 0 or above, the vacancy's holes can bond the anions around it in many ways. So further starting structures brought those anions together, or moved one towards the empty site. The most promising new structures, if any, were also relaxed in r²SCAN, and count where it finds them clearly lower. A still lower one isn't ruled out. That near the valence-band top, and at so high a charge, (+3/+2) and (+2/−1) may not lie in the gap at all, given the error of the correction for the cell's size.", "At a charge of +2 and +3 it has in effect become As on Cd's site beside a vacancy of As. No barrier to that change was calculated, so a plain vacancy may persist, with other levels. Only the nearest neighbours are listed, so longer bonds may be left out."], "on_the_method": {"known_error": "This sort of defect wasn't checked systematically, but donors' levels deeper than 0.1 eV were 0.4 eV from measured ones on average, and anion vacancies' 0.2 eV."}}, "run_times": {"this_property": ["Our DFT code, r²SCAN DFPT permittivity and Born charges with their ground state (8 atoms, 128 k-points, further k-points of its own for the field's response): 58 s on 16 vCPUs (AMD EPYC).", "Our DFT code, RPA@r²SCAN dielectric matrix at one q-point with its ground state (8 atoms, 4 k-points, 752 empty bands, 150 eV screening cutoff): 20 s on 16 vCPUs (AMD EPYC).", "Our DFT code, DD-RSH-CAM single point (8 atoms, 80 k-points): 1.7 min on 16 vCPUs (AMD EPYC).", "Our DFT code, DD-RSH-CAM's screened stand-in single point with band energies (8 atoms, 80 k-points, bands at 4 k-points): 1.7 min on 16 vCPUs (AMD EPYC).", "Our DFT code, r²SCAN single point (8 atoms, 60 k-points): 10 s on 4 vCPUs (AMD EPYC).", "Our DFT code, HSE06 single point with band energies (8 atoms, 80 k-points, bands at 4 k-points): 86 s on 16 vCPUs (AMD EPYC).", "Our DFT code, r²SCAN single point with band energies (8 atoms, 5×5×5 k-mesh, bands at 4 k-points): 13 s on 4 vCPUs (AMD EPYC).", "Our DFT code, r²SCAN DFPT Γ-point phonons, permittivity and Born charges with their ground state (8 atoms, 128 k-points, further k-points of its own for the field's response): 90 s on 16 vCPUs (AMD EPYC).", "pydefect, finite-size charge corrections, 46 runs: 2 to 3 s each on 4 vCPUs, summing to 1.7 min.", "Its runs, timed or not, include those on the perfect crystal, and the semilocal search for the defect's structures."]}}